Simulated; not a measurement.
{"formula": "LaYCuSi3", "space_group": "Fmmm", "property": "plasma frequency and Fermi velocity", "method": {"name": "r²SCAN", "program": "The DFT code and BoltzTraP2 26.3.1", "known_error": "In our tests on 28 metals, its plasma frequencies missed the measured ones by 13% in the median and were mostly too high, most of all in the magnets Fe and FeSn, at 1.7 and 2.6 times the measured."}, "notes": ["BoltzTraP2 interpolated the bands from 1024 irreducible k-points. The sums over the Fermi surface are at 300 K, without spin–orbit coupling. The plasma frequency is Drude's, unscreened. All electrons are taken to have one mean free path λ, which isn't calculated. Correlations that make electrons heavier are left out."], "values": {"plasma_frequency_eV": 2.91, "rms_fermi_velocity_1e5_m_per_s": 4.75, "resistivity_times_mean_free_path_1e-16_ohm_m2": 29.9, "lowest_plasma_frequency_eV": 2.68, "highest_plasma_frequency_eV": 3.19, "resistivity_times_mean_free_path_along_best_axis_1e-16_ohm_m2": 25.8, "resistivity_times_mean_free_path_along_worst_axis_1e-16_ohm_m2": 34.1}, "structure": {"cell": {"a": 8.073, "b": 8.531, "c": 14.015}, "sites": [["La", "8f", 0.25, 0.25, 0.25], ["Y", "8h", 0, 0.2428, 0], ["Cu", "8i", 0, 0, 0.3349], ["Si", "8i", 0, 0, 0.1664], ["Si", "16n", 0.2433, 0, 0.417]], "relaxed_in": "r²SCAN", "starting_structure": "a calculated one from the Open Quantum Materials Database"}, "ground_state": {"method": "r²SCAN", "program": "dft", "energy_above_hull_meV_per_atom": 25, "magnetic_order": "none"}, "notes_on_the_results": {"notes": ["The plasma frequency is 3.19 eV along a, 2.83 along b and 2.68 along c, with a root mean square of 2.91. On their own k-mesh, these sums have 0.29 states per eV and atom at the Fermi level.", "The resistivity times λ is 25.8 × 10⁻¹⁶ Ω m² along a, 31.1 along b and 34.1 along c, with a harmonic mean of 29.9.", "The remaining notes are on the crystal's structure and ground state.", "Another structure of this formula, one from OQMD in space group Fmmm too but with its atoms arranged differently, lies 16 meV per atom below the crystal."]}, "run_times": {"this_property": ["r²SCAN single point with band energies, 7 runs (12 atoms, 180 k-points): from 7 s (bands at 62 k-points) to 41 s (bands at 1,024 k-points) on 16 vCPUs, summing to 2.9 min.", "BoltzTraP2, band interpolation and Boltzmann transport, 4 runs (12 atoms, 4 bands): from 4 s (62 irreducible k-points) to 11 s (1,024 irreducible k-points) on 4 vCPUs (AMD EPYC), summing to 25 s.", "Together these used 48 vCPU-minutes."]}}